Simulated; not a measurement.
{"formula": "BiCrO4", "space_group": "Fddd", "property": "relaxed structure and formation energy", "method": {"name": "r²SCAN+U (U = 1 eV on Cr)", "program": "dft", "known_error": "On oxides and halides with a U in our tests, it missed measured formation enthalpies by 0.03 eV per atom and volumes by 1% on average. Its competing phases and elements may have used any of our builds. Put on one zero, their energies agreed within 0.13 meV per atom in nine of ten, but about one magnetic run in fifty ended in another state."}, "notes": ["A learned potential took the relaxation's first steps, and DFT finished it. No distortion of lower symmetry was looked for, except any that an order of spins or orbitals brings, so the crystal may be unstable against one.", "The values with spin–orbit coupling rest on a further run, with no atom moved and the spins started along c. All the others leave it out. In our tests on four compounds of Pb, formation energies lay 0.12 eV per atom below measured enthalpies on average without the coupling, and 0.03 below with it.", "The hull is built from a list of measured and predicted phases of these elements, in the same method. Most of those were relaxed by a learned potential and then loosely by DFT, which in a few left the potential's cell as it was.", "The energies of the metals with a U, and of O₂, F₂ and Cl₂, each have a shift that is fitted to measured formation enthalpies.", "The formation energy is relative to rhombohedral Bi, Cr's fitted energy and O₂'s fitted energy.", "r²SCAN+U can choose the wrong magnetic order, or give one to a crystal that really has none."], "caution": "Some of these results are doubtful; see the notes after them.", "values": {"formation_energy_eV_per_atom": -1.629, "energy_above_hull_meV_per_atom": 69, "band_gap_eV": 0.0, "states_at_fermi_level_per_eV_per_atom": 0.1, "unenhanced_sommerfeld_coefficient_mJ_per_K2_per_mol_of_atoms": 0.24, "density_g_per_cm3": 6.37, "volume_Å3_per_atom": 14.13, "magnetic_order": "ferromagnetic", "kind_of_order_is_decided_in_this_method": true, "net_moment_μB_per_formula_unit": 1.0, "formation_energy_with_spin_orbit_eV_per_atom": -1.537, "band_gap_with_spin_orbit_eV": 0.0, "states_at_fermi_level_with_spin_orbit_per_eV_per_atom": 0.13, "dimensions_of_bonding": 3, "is_polar": false, "nearest_neighbours_Å": {"Cr–O": 1.7, "Bi–O": 2.4}, "neighbours": {"Bi": "8 O (4 at 2.40 and 4 at 2.48 Å)", "Cr": "4 O at 1.70 Å [CrO₄ tetrahedron, angles 100 to 118°]", "O": "1 Cr at 1.70 Å and 2 Bi at 2.40 and 2.48 Å"}, "shortest_distances_of_other_pairs_Å": {"Bi–Cr": 3.2, "Bi–Bi": 3.98, "Cr–Cr": 3.98}, "lowest_mixture_of_other_formulas": [{"formula": "Bi6Cr2O15", "space_group": "Ccc2", "share_of_atoms": 0.575, "formation_energy_eV_per_atom": -1.566, "structure_is_from": "the Materials Project"}, {"formula": "CrO2", "space_group": "P4_2/mnm", "share_of_atoms": 0.25, "formation_energy_eV_per_atom": -2.077, "structure_is_from": "the Materials Project"}, {"formula": "Bi2Cr4O15", "space_group": "P-1", "share_of_atoms": 0.175, "formation_energy_eV_per_atom": -1.592}], "energy_above_that_mixture_meV_per_atom": 69}, "structure": {"origin_choice": 2, "cell": {"a": 6.407, "b": 10.08, "c": 10.498}, "sites": [["Bi", "8a", 0.125, 0.125, 0.125], ["Cr", "8b", 0.125, 0.125, 0.625], ["O", "32h", 0.0461, 0.2798, 0.9587]], "relaxed_in": "r²SCAN+U (U = 1 eV on Cr)", "before_relaxation": {"source": "a calculated one from the Materials Project", "space_group": "Fddd", "origin_choice": 2, "cell": {"a": 6.458, "b": 10.372, "c": 10.518}, "sites": [["Bi", "8a", 0.125, 0.125, 0.125], ["Cr", "8b", 0.125, 0.125, 0.625], ["O", "32h", 0.0477, 0.2814, 0.9606]]}}, "notes_on_the_results": {"notes": ["The states at the Fermi level are averaged over about 0.1 eV. Its bands overlap so little that this average may be what gives it most of them, so they and the Sommerfeld coefficient are only rough.", "Through its 8 O, Bi shares edges with 4 Bi and 2 Cr, and corners with 4 Cr. Through its 4 O, Cr shares edges with 2 Bi, and corners with 4 Bi.", "Another structure of this formula, one built by analogy with a form of BiVO₄, in space group I4_1/a, lies 7 meV per atom below the crystal. That structure has a formation energy of −1.636 eV per atom and 12.6 Å³ per atom, and is listed with 12 atoms in its primitive cell. On its own mesh of k-points, that structure's gap is zero in r²SCAN+U (a full calculation may find another magnetic order, and a gap that differs by about 1 eV).", "Occupations of the d shells' natural orbitals, out of 1 for each spin, with U = 1 eV on Cr: Cr, majority 0.94, 0.48, 0.43, 0.42, 0.39 and minority 0.38, 0.36, 0.35, 0.31, 0.25.", "The electrons with a U may settle in several states, and this is the lowest that a search found in this cell.", "Any gap is under 0.05 eV, as the valence and conduction bands touch or nearly do.", "With spin–orbit coupling it has no gap, as the valence and conduction bands, of both spins together, overlap by at least 0.06 eV. Without it there is none, as they overlap by at least 0.02 eV. The two overlaps come from different k-points, so a change in them needn't all be the coupling's.", "The crystal comes out as a metal with its U, which suits insulators: a U favours moments, and an order of charges or orbitals that would open a gap can be missed."]}, "run_times": {"relaxation_and_ground_state": ["r²SCAN+U single point, 12 runs (12 atoms): from 9 s (32 k-points, spin-polarised, light settings) to 28 s (189 k-points, spin-polarised, light settings) on 4 vCPUs, summing to 3.8 min.", "r²SCAN+U single point, 9 runs (24 atoms, spin-polarised): from 12 s (96 k-points, light settings) to 36 s (250 k-points) on 16 vCPUs (AMD EPYC), summing to 2.8 min.", "r²SCAN+U search for the lowest filling of the orbitals, 2 runs (12 atoms, 3×3×3 k-mesh, spin-polarised, light settings): 9 to 97 s each on 4 vCPUs (AMD EPYC).", "r²SCAN+U relaxation, 2 runs (12 atoms, spin-polarised): 16 s (6×6×6 k-mesh, 8 steps) and 21 s (500 k-points, 2 steps) on 16 vCPUs (AMD EPYC).", "r²SCAN+U single point with band energies, 5 runs (12 atoms, 500 k-points, spin-polarised): from 16 s (bands at 43 k-points) to 45 s (bands at 760 k-points) on 16 vCPUs, summing to 2.1 min.", "r²SCAN+U single point with density of states (12 atoms, 5×5×5 k-mesh, 10×10×10 k-mesh for the density of states, spin-polarised): 18 s on 16 vCPUs (AMD EPYC).", "r²SCAN+U+SOC single point with density of states (12 atoms, 5×5×5 k-mesh, 10×10×10 k-mesh for the density of states): 41 s on 16 vCPUs (AMD EPYC).", "r²SCAN+U+SOC single point with band energies (12 atoms, 5×5×5 k-mesh, bands at 21 k-points): 21 s on 16 vCPUs (AMD EPYC).", "Together these used 2.2 vCPU-hours."]}}